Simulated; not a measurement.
{"material": "amorphous B₆₉Na₂₁Al₁₀ oxide", "family": "silicate glasses and oxynitrides", "design": {"base": "B", "second": "Al", "second_percent": 10, "third": "Na", "third_percent": 21, "fourth": null, "fourth_percent": 0, "nitrogen": 0}, "nominal_atomic_percent": {"Al": 4.37, "B": 30.13, "Na": 9.17, "O": 56.33}, "method": "One cell of this glass, which learned potentials quenched from the melt and DFT then relaxed. One cell's values scatter about the glass's. Springs kept the hot anions from pairing. So fast a quench leaves more disorder than a real glass has, and the composition may really crystallise or unmix. VASP then calculated the cells in r²SCAN+rVV10 at one k-point, without spin. A cell counts as relaxed if no force is over 0.15 eV/Å. A learned potential proposes how the ions follow a strain or a field, and directions in which it slides are pinned. That can leave one cell's modulus a fifth too high. The moduli are Voigt's averages, an upper bound. Neighbours are counted within 1.32 times the cation's usual distance to its three nearest anions, and their means are over the cations. The mean bond length averages each kind of bond's median. The formation energy is from the elements' crystals and molecules, whose runs had their own cutoff and k-meshes, with no correction. The electrons' responses are plain r²SCAN's. The spectrum is of independent electrons on a finer mesh, with the empty bands raised by HSE06's shift. Tauc's line is fitted where α is 30,000 to 200,000 per cm, and no gap is given where it ends well below the cells' lowest transitions. The index is at 633 nm, from ε∞ in a finite field, with that spectrum's dispersion.", "check_against_measurements": {"summary": "Against measurements on dense films and bulk glasses of oxides and oxynitrides, this method's mean error, and its root-mean-square error in a change, were: density 1% low and 5% (45 cases); Young's modulus 18% low and 21% (29 cases); index 1% high and 3% (34 cases); dielectric constant κ 3% low and 37% (76 cases); Tauc gap 13% low and 23% (31 cases, and 1 with no value). Over amorphous materials of all sorts, they were 1% high and 2% for 50 bond lengths, and 1% high and 13% for 53 coordination numbers. No formation energy or thermal conductivity was compared.", "properties": {"density": {"bar": "met", "least_change_taken_as_resolved": "12%"}, "Young's modulus": {"bar": "missed, with an error in a change of 21% (23% among films), against a bar of 11% and 64% for predicting no change", "least_change_taken_as_resolved": "26%"}, "refractive index": {"bar": "missed, with an error in a change of 4.1% among films, against a bar of 3.5% and 19% for predicting no change", "least_change_taken_as_resolved": "7%"}, "dielectric constant κ": {"bar": "missed, with an error in a change of 37% (45% among films), against a bar of 15% and 90% for predicting no change", "least_change_taken_as_resolved": "57%"}, "Tauc gap": {"bar": "missed, with an error in a change of 23%, against a bar of 9% and 39% for predicting no change", "least_change_taken_as_resolved": "26%"}, "mean bond length": {"bar": "missed, with an error in a change of 2.7% among films, against a bar of 2% and 22% for predicting no change", "least_change_taken_as_resolved": "4%"}, "mean coordination number": {"bar": "missed, with an error in a change of 13% (15% among films), against a bar of 10% and 69% for predicting no change", "least_change_taken_as_resolved": "17%"}}}, "atoms_in_the_cell": {"Al": 5, "B": 30, "Na": 9, "O": 57}, "density_g_per_cm3": 2.259, "youngs_modulus_gpa": 55.329, "mean_coordination": 3.932, "mean_bond_length_angstrom": 1.776, "formation_energy_ev_per_atom": -2.628, "bulk_modulus_gpa": 39.001, "shear_modulus_gpa": 21.894, "failures": [], "structure_from_the_learned_potential": {"cubic_cell_side_angstrom": 10.523, "positions_angstrom": {"Al": [[10.511, 3.587, 10.257], [8.102, 8.761, 7.306], [10.016, 4.412, 7.099], [6.048, 0.57, 4.913], [6.103, 0.681, 9.758]], "B": [[4.892, 7.204, 10.348], [0.531, 3.423, 5.154], [3.797, 1.452, 9.137], [2.555, 2.936, 10.51], [6.807, 5.713, 3.748], [3.083, 6.974, 7.81], [4.199, 3.825, 9.013], [4.958, 4.687, 4.91], [8.53, 3.519, 1.698], [7.821, 9.892, 1.042], [6.661, 6.725, 1.392], [5.172, 5.597, 7.312], [1.3, 5.753, 9.119], [7.93, 9.678, 3.402], [8.999, 4.506, 4.045], [9.672, 1.99, 8.305], [2.283, 7.521, 0.074], [1.794, 7.275, 2.586], [1.807, 8.982, 8.593], [3.42, 10.474, 4.631], [1.31, 0.895, 4.926], [1.479, 9.521, 3.495], [7.749, 6.338, 6.733], [6.859, 0.894, 7.353], [9.939, 9.705, 2.204], [7.199, 7.636, 9.727], [10.401, 10.171, 7.561], [0.757, 5.14, 3.446], [5.222, 2.801, 3.332], [6.219, 2.598, 1.247]], "Na": [[4.82, 9.028, 7.312], [6.885, 3.563, 7.557], [3.672, 5.098, 1.796], [9.72, 6.408, 1.197], [8.865, 1.661, 5.359], [4.686, 10.34, 1.996], [3.094, 3.069, 6.203], [0.871, 0.297, 0.039], [9.979, 7.763, 5.085]], "O": [[4.936, 4.839, 8.587], [5.52, 1.67, 0.566], [1.753, 8.729, 9.918], [7.072, 9.985, 10.475], [5.51, 3.433, 2.143], [4.725, 4.703, 6.222], [0.506, 1.955, 4.929], [5.571, 1.512, 3.504], [9.797, 9.107, 7.016], [1.33, 6.42, 10.307], [5.478, 5.69, 4.115], [1.461, 3.271, 0.651], [9.083, 3.078, 7.758], [9.715, 0.847, 7.513], [4.494, 0.301, 9.055], [9.221, 9.187, 3.273], [0.831, 10.175, 4.609], [4.627, 10.124, 5.148], [5.317, 6.71, 1.077], [7.183, 6.353, 2.579], [4.554, 3.501, 4.305], [8.126, 7.985, 8.872], [2.572, 8.284, 7.694], [9.957, 5.52, 3.493], [0.326, 4.775, 8.932], [1.012, 3.803, 6.441], [3.5, 3.918, 10.21], [7.513, 10.214, 4.536], [4.149, 2.578, 8.368], [8.611, 3.49, 3.039], [7.735, 5.11, 4.498], [2.922, 9.903, 3.478], [1.628, 5.903, 2.66], [7.151, 9.707, 2.252], [7.587, 7.124, 0.461], [6.604, 5.749, 7.241], [7.664, 7.571, 6.122], [8.987, 5.807, 6.976], [2.68, 0.967, 5.235], [6.902, 10.046, 7.302], [5.83, 7.693, 9.48], [6.942, 1.551, 8.537], [1.113, 10.115, 8.172], [1.363, 8.06, 3.607], [2.781, 1.637, 10.061], [3.602, 7.229, 10.017], [0.736, 9.926, 2.235], [9.61, 3.852, 5.185], [7.547, 2.749, 1.053], [2.403, 7.779, 1.483], [1.268, 4.066, 4.065], [2.203, 5.951, 8.106], [10.224, 2.013, 9.541], [4.329, 6.792, 7.304], [9.366, 4.205, 0.87], [9.21, 9.987, 1.046], [6.618, 1.613, 6.202]]}}, "structure_relaxed_by_dft": {"cubic_cell_side_angstrom": 10.507, "positions_angstrom": {"Al": [[10.471, 3.583, 10.242], [8.093, 8.756, 7.263], [10.0, 4.415, 7.096], [6.049, 0.561, 4.912], [6.093, 0.664, 9.737]], "B": [[4.882, 7.196, 10.319], [0.541, 3.414, 5.156], [3.784, 1.443, 9.116], [2.529, 2.924, 10.494], [6.797, 5.716, 3.747], [3.076, 6.978, 7.779], [4.198, 3.823, 9.015], [4.951, 4.673, 4.915], [8.508, 3.512, 1.696], [7.814, 9.865, 1.044], [6.657, 6.726, 1.384], [5.173, 5.596, 7.313], [1.294, 5.749, 9.101], [7.924, 9.633, 3.408], [8.99, 4.503, 4.044], [9.625, 1.989, 8.294], [2.276, 7.523, 0.068], [1.809, 7.268, 2.583], [1.81, 8.996, 8.567], [3.422, 10.459, 4.659], [1.305, 0.89, 4.944], [1.487, 9.505, 3.511], [7.744, 6.332, 6.711], [6.859, 0.908, 7.339], [9.939, 9.682, 2.213], [7.195, 7.651, 9.7], [10.384, 10.169, 7.527], [0.777, 5.127, 3.436], [5.217, 2.783, 3.33], [6.203, 2.577, 1.245]], "Na": [[4.824, 9.023, 7.311], [6.863, 3.553, 7.547], [3.678, 5.094, 1.767], [9.716, 6.418, 1.199], [8.847, 1.666, 5.338], [4.668, 10.304, 1.992], [3.1, 3.042, 6.211], [0.84, 0.293, 0.036], [9.968, 7.7, 5.089]], "O": [[4.937, 4.846, 8.6], [5.502, 1.652, 0.559], [1.745, 8.732, 9.894], [7.076, 9.966, 10.453], [5.499, 3.421, 2.138], [4.718, 4.694, 6.23], [0.501, 1.951, 4.935], [5.563, 1.489, 3.495], [9.79, 9.096, 6.983], [1.324, 6.413, 10.293], [5.47, 5.677, 4.119], [1.43, 3.259, 0.651], [9.052, 3.092, 7.751], [9.683, 0.856, 7.485], [4.485, 0.291, 9.027], [9.221, 9.146, 3.279], [0.833, 10.151, 4.63], [4.625, 10.116, 5.19], [5.313, 6.69, 1.06], [7.174, 6.35, 2.574], [4.559, 3.477, 4.317], [8.115, 7.981, 8.827], [2.576, 8.293, 7.668], [9.958, 5.512, 3.478], [0.322, 4.764, 8.919], [1.017, 3.796, 6.451], [3.482, 3.909, 10.207], [7.511, 10.187, 4.537], [4.143, 2.579, 8.357], [8.599, 3.481, 3.04], [7.732, 5.112, 4.497], [2.928, 9.894, 3.499], [1.656, 5.891, 2.658], [7.143, 9.658, 2.254], [7.584, 7.146, 0.458], [6.608, 5.741, 7.24], [7.644, 7.562, 6.085], [8.995, 5.823, 6.953], [2.674, 0.969, 5.261], [6.899, 10.042, 7.282], [5.821, 7.706, 9.459], [6.935, 1.558, 8.531], [1.112, 10.127, 8.141], [1.372, 8.04, 3.615], [2.755, 1.628, 10.03], [3.59, 7.22, 9.988], [0.751, 9.92, 2.249], [9.606, 3.858, 5.184], [7.537, 2.721, 1.062], [2.405, 7.783, 1.476], [1.283, 4.054, 4.065], [2.186, 5.963, 8.081], [10.161, 2.005, 9.541], [4.331, 6.791, 7.293], [9.326, 4.218, 0.862], [9.206, 9.979, 1.059], [6.624, 1.629, 6.184]]}}, "run_times": ["melt and quench on the learned potential PET-MAD-S 1.6 (with VASP's single points, to correct its pressure), 6 runs (96 to 101 atoms): 5,925 to 7,503 s each on 4 vCPUs (AMD EPYC).", "r²SCAN+rVV10 relaxation in VASP, 6 runs (96 to 101 atoms): 586 to 2,007 s each on 16 vCPUs (AMD EPYC).", "r²SCAN response to a field in VASP, 4 runs (96 to 101 atoms): 1,061 to 1,608 s each on 16 vCPUs (AMD EPYC).", "r²SCAN response to a field in VASP (again, by damped steps, as the Born charges had missed their sum rule), 2 runs (96 to 100 atoms): 815 to 2,052 s each on 16 vCPUs (AMD EPYC, Intel Xeon).", "r²SCAN+rVV10 force constants in VASP, 4 runs (96 to 101 atoms): 894 to 2,038 s each on 16 vCPUs (AMD EPYC).", "r²SCAN+rVV10 elastic constants in VASP, 5 runs (96 to 101 atoms): 1,421 to 2,288 s each on 16 vCPUs (AMD EPYC).", "HSE06 levels in VASP, 4 runs (96 to 101 atoms): 132 to 166 s each on 16 vCPUs (AMD EPYC).", "r²SCAN optical spectrum in VASP, 4 runs (96 to 101 atoms): 435 to 1,201 s each on 16 vCPUs (AMD EPYC).", "r²SCAN+rVV10 elastic constants in VASP, with no result: 1,923 s on 16 vCPUs (AMD EPYC)."]}